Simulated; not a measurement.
{"formula": "ZnO", "space_group": "P6_3mc", "property": "point defect", "of": {"defect": "Sc on Zn's site"}, "method": {"name": "DD-RSH-CAM supercell at one k-point, with the atoms relaxed from where r²SCAN left them after a search in PBEsol, and corrected for its size, with r²SCAN's changes of energy in a larger supercell of 140 atoms", "program": "VASP 6.6.1, with our DFT code for the band gap and the permittivities, and pydefect 0.10.1 for the correction", "known_error": "Seventeen donors' levels were 0.19 eV from measured ones on average, but the six deeper than 0.1 eV were 0.4 off and the worst 1.7; those tests had no larger supercell and no relaxation in the hybrid. This method failed a later check on 3d metals on a host atom's site, though it would have passed without the cases in Ge. It missed 4 of 13 measured levels, and we allowed at most a fifth. With each missed one put at a band edge, it was off by 27% of the gap on average, and a guess of mid-gap by 28%. That leaves out 32 more, which it hadn't settled or hadn't been run for. Of the 8 in hosts other than Ge it missed 1, and was off by 19%, against that guess's 23%."}, "notes": ["Charges from +1 to −1 were calculated, in a supercell of 72 atoms whose images lie 9.7 Å apart. There, at one mean-value k-point, away from Γ, VASP relaxed ten defect structures with PBEsol, and then, with r²SCAN, the best at each charge that the defect held. A relaxation stops, often at its first step in the second functional, once it is predicted to gain under 4 meV more in the first or 8 meV in the second, and that gain is counted. One that runs out of steps may have up to 50 meV left. The size correction (after Kumagai and Oba) uses a static permittivity of 8.8 to 9.7 by axis.", "Only the nearest neighbours are listed, so longer bonds may be left out.", "The remaining notes are on the crystal's structure and ground state.", "The gap of an oxide of Zn, Cd, In or tetravalent Sn in r²SCAN is often half the real one."], "caution": "Some of these results are doubtful; see the notes after them.", "values": {"host_band_gap_eV": 3.92, "stable_charges": [1, 0], "further_charges_may_be_stable": true, "transition_levels": [{"charges": "+1/0", "above_valence_band_eV": 3.89, "below_conduction_band_eV": 0.03, "kind": "shallow donor"}]}, "structure": {"cell": {"a": 3.235, "c": 5.212}, "sites": [["Zn", "2b", "1/3", "2/3", 0], ["O", "2b", "1/3", "2/3", 0.3795]], "relaxed_in": "r²SCAN", "starting_structure": "a measured one from the Crystallography Open Database"}, "ground_state": {"method": "r²SCAN", "program": "our DFT code", "energy_above_hull_meV_per_atom": 0, "magnetic_order": "none"}, "notes_on_the_results": {"notes": ["VASP then relaxed the perfect cell and two of the defect's structures in DD-RSH-CAM, on the same lattice. The perfect cell's atoms moved by up to 0.01 Å, which gained 0.01 eV, and the defect's structures were given the same moves beforehand. The valence-band top is the perfect cell's highest level, moved by r²SCAN's step from its k-point to the true top, and the gap of 3.9 eV is DD-RSH-CAM's by our DFT code. DD-RSH-CAM's share of exact exchange falls from 100% at short range to 23% at long range, which is the inverse of the crystal's electronic permittivity, and is half way between at 0.3 Å.", "With r²SCAN, VASP also relaxed the states that are stable or nearly so in a larger supercell, of 140 atoms whose images lie 12.4 Å apart, and corrected them likewise. That changed their energies by 0.00 eV at +1. DD-RSH-CAM wasn't run in that cell, and its energies at those charges are given the same changes.", "As the Fermi level rises through the gap, the defect's charge goes from +1 to 0. (+1/0) is shallow: no deeper state of its electron was found, and a hydrogen-like model with a calculated band mass of 0.2 free-electron masses binds it by roughly 0.034 eV. No negative state was found to be stable in the gap.", "Counting from the valence-band top, the study from r²SCAN's energies, in HSE06's gap of 2.5 eV, has (+1/0) shallow, about 0.034 eV from the conduction-band bottom by a hydrogen-like model.", "At a charge of +1, it has 4 O at 1.98 Å, where Zn had 4 O at 1.97 Å.", "In DD-RSH-CAM some of the charge is in a band at a charge of 0, so that state is left out.", "The defect's own relaxation in DD-RSH-CAM gained 0.03 eV at +1.", "Where Sc has a partly filled d or f shell, its levels are less sure, since its starting structures and spins come from semilocal functionals, and a hybrid too can misplace such a shell. At a charge of −1 the extra electrons spread widely from each of the search's usual starting structures that settled in PBEsol, whose conduction band lies too low. So four distorted starting structures were relaxed again at a k-point where that band lies 1.32 eV higher. None gave a settled structure with those electrons localised in the gap. A DX centre isn't ruled out.", "These further numbers aren't settled. A state at a charge of 0 isn't counted, since some of the charge is in a band. If it is counted, then by DD-RSH-CAM's own states, at +1 and 0, (+1/0) lies 0.25 eV inside the conduction band. The energy of so spread an electron depends on the cell. At its one k-point, the perfect crystal's lowest empty level lies 0.91 eV above the conduction-band bottom, and the electron gains up to 0.43 eV by exchange with itself.", "A shallow level's depth isn't the hybrid's own, since the model takes its mass and permittivity from the study in r²SCAN. In our tests on nine oxides of Zn, Cd or main-group metals, DD-RSH-CAM's gap was always wider than the measured one, by 0.7 eV on average. So this gap may be too wide, and levels may lie nearer one edge or both than is given.", "The functionals r²SCAN, HSE06 and DD-RSH-CAM agree that this defect can turn positive (a donor level), and that it is stable at a charge of +1 and 0. A level counts here however deep it is, and needn't dope the crystal. Further charges may be stable in each. The one level that can be compared is (+1/0): r²SCAN, HSE06 and DD-RSH-CAM make it shallow by the same hydrogen-like model, and differ by 1% of the gap. These results aren't independent: each hybrid starts from r²SCAN's structures and spins and tries no other charge, and r²SCAN takes HSE06's band edges.", "Across a series of dopants on Zn's site in this crystal, r²SCAN and HSE06 mostly agree on the trend of the levels that both give as values. Among 14 dopants, 63 pairs of those levels have the same charges and lie at least 5% of the gap apart in some functional, and both put 62 of these pairs in the same order. That leaves out any level that one of them doesn't settle, on which they may agree less. On whether a dopant can turn positive, negative, both or neither anywhere in the gap, they agree for 13 of the 13 whose stable charges both give. DD-RSH-CAM has too few of those levels to be compared."]}, "run_times": {"this_property": ["Our DFT code, r²SCAN DFPT permittivity and Born charges with their ground state (4 atoms, 600 k-points, further k-points of its own for the field's response): 21 s on 4 vCPUs (Intel Xeon).", "Our DFT code, RPA@r²SCAN dielectric matrix at one q-point with its ground state (4 atoms, 18 k-points, 424 empty bands, 150 eV screening cutoff): 4 s on 4 vCPUs (Intel Xeon).", "Our DFT code, DD-RSH-CAM single point (4 atoms, 405 k-points): 11 s on 16 vCPUs (Intel Xeon).", "Our DFT code, DD-RSH-CAM's screened stand-in single point with band energies (4 atoms, 405 k-points, bands at 1 k-point): 10 s on 16 vCPUs (Intel Xeon).", "Our DFT code, r²SCAN single point (4 atoms, 245 k-points): 4 s on 4 vCPUs (Intel Xeon Platinum 8488C).", "Our DFT code, HSE06 single point with band energies (4 atoms, 405 k-points, bands at 1 k-point): 16 s on 16 vCPUs (AMD EPYC).", "Our DFT code, r²SCAN single point with band energies (4 atoms, 486 k-points, bands at 4 k-points): 6 s on 4 vCPUs (Intel Xeon Platinum 8488C).", "Our DFT code, r²SCAN DFPT Γ-point phonons, permittivity and Born charges with their ground state (4 atoms, 600 k-points, further k-points of its own for the field's response): 44 s on 4 vCPUs (Intel Xeon).", "pydefect, finite-size charge corrections, 11 runs: 2 to 4 s each on 4 vCPUs (AMD EPYC), summing to 35 s.", "Its runs, timed or not, include those on the perfect crystal, and the semilocal search for the defect's structures."]}}